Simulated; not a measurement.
{"formula": "Ba3Zn2Ga2", "space_group": "C2/m", "property": "plasma frequency and Fermi velocity", "method": {"name": "r²SCAN", "program": "The DFT code and BoltzTraP2 26.3.1", "known_error": "In our tests on 28 metals, its plasma frequencies missed the measured ones by 13% in the median and were mostly too high, most of all in the magnets Fe and FeSn, at 1.7 and 2.6 times the measured."}, "notes": ["BoltzTraP2 interpolated the bands from 713 irreducible k-points. The sums over the Fermi surface are at 300 K, without spin–orbit coupling. The plasma frequency is Drude's, unscreened. All electrons are taken to have one mean free path λ, which isn't calculated. Correlations that make electrons heavier are left out."], "values": {"plasma_frequency_eV": 2.16, "rms_fermi_velocity_1e5_m_per_s": 2.72, "resistivity_times_mean_free_path_1e-16_ohm_m2": 30.9, "lowest_plasma_frequency_eV": 1.8, "highest_plasma_frequency_eV": 2.69, "resistivity_times_mean_free_path_along_best_axis_1e-16_ohm_m2": 21.1, "resistivity_times_mean_free_path_along_worst_axis_1e-16_ohm_m2": 41.1}, "structure": {"cell": {"a": 11.507, "b": 5.15, "c": 8.098, "beta": 109.12}, "sites": [["Ba", "2a", 0, 0, 0], ["Ba", "4i", 0.1906, 0, 0.6395], ["Zn", "4i", 0.3087, 0, 0.0798], ["Ga", "4i", 0.4968, 0, 0.6531]], "relaxed_in": "r²SCAN", "starting_structure": "a calculated one from the Alexandria database"}, "ground_state": {"method": "r²SCAN", "program": "dft", "energy_above_hull_meV_per_atom": 61, "magnetic_order": "none"}, "notes_on_the_results": {"notes": ["The plasma frequency is 2.69 eV at 16° from the normal to the ab plane, 1.87 along b and 1.80 at 16° from a, with a root mean square of 2.16. On their own k-mesh, these sums have 0.78 states per eV and atom at the Fermi level.", "The resistivity times λ is 21.1 × 10⁻¹⁶ Ω m² at 17° from the normal to the ab plane, 39.3 along b and 41.1 at 17° from a, with a harmonic mean of 30.9."]}, "run_times": {"this_property": ["r²SCAN single point with band energies, 5 runs (7 atoms, 192 k-points): from 10 s (bands at 112 k-points) to 21 s (bands at 320 k-points) on 16 vCPUs (AMD EPYC), summing to 78 s.", "BoltzTraP2, band interpolation and Boltzmann transport, 3 runs (7 atoms, 6 bands): from 2 s (262 irreducible k-points) to 4 s (713 irreducible k-points) on 4 vCPUs (AMD EPYC), summing to 9 s.", "Together these used 21 vCPU-minutes."]}}